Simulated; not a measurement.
{"formula": "YTc2", "space_group": "P6_3/mmc", "property": "relaxed structure and formation energy", "method": {"name": "r²SCAN", "program": "dft", "known_error": "On alloys and other crystals with few anions or none in our tests, it missed measured formation enthalpies by 0.05 eV per atom and volumes by 1.5% on average. Its competing phases and elements may have used one too. Put on one zero, their energies agreed within 0.13 meV per atom in nine of ten, but about one magnetic run in fifty ended in another state."}, "notes": ["A learned potential took the relaxation's first steps, and DFT finished it. No distortion of lower symmetry was looked for, except any that an order of spins or orbitals brings, so the crystal may be unstable against one.", "The hull is built from a list of measured and predicted phases of these elements, in the same method. Most of those were relaxed by a learned potential and then loosely by DFT, which in a few left the potential's cell as it was.", "In our tests the cohesive energies of 22 transition metals missed by 0.4 eV per atom on average, and a compound carries its elements' errors in proportion.", "The density takes Tc's mass number as 98.", "The states at the Fermi level are averaged over about 0.1 eV.", "A label such as Tc1 counts that element's sites, in the structure's order.", "The formation energy is relative to hcp Y (ferromagnetic in r²SCAN, unlike the real metal; the moments lower it by about 40 meV per atom) and hcp Tc.", "Our list of phases has no other structure of this formula, so none was compared.", "Technetium has no stable isotope, so this crystal is radioactive."], "structure": {"cell": {"a": 5.36, "c": 8.843}, "sites": [["Y", "4f", "1/3", "2/3", 0.0625], ["Tc", "2a", 0, 0, 0], ["Tc", "6h", 0.829, 0.658, 0.25]], "relaxed_in": "r²SCAN", "before_relaxation": {"source": "a calculated one from the Materials Project", "space_group": "P6_3/mmc", "cell": {"a": 5.352, "c": 8.87}, "sites": [["Y", "4f", "1/3", "2/3", 0.063], ["Tc", "2a", 0, 0, 0], ["Tc", "6h", 0.8288, 0.6576, 0.25]]}}, "values": {"formation_energy_eV_per_atom": -0.171, "energy_above_hull_meV_per_atom": 0, "cohesive_energy_eV_per_atom": 5.72, "band_gap_eV": 0.0, "states_at_fermi_level_per_eV_per_atom": 1.14, "unenhanced_sommerfeld_coefficient_mJ_per_K2_per_mol_of_atoms": 2.68, "density_g_per_cm3": 8.6, "volume_Å3_per_atom": 18.33, "magnetic_order": "none", "dimensions_of_bonding": 3, "is_polar": false, "nearest_neighbours_Å": {"Tc–Tc": 2.61, "Y–Tc": 3.14}, "neighbours": {"Y": "12 Tc (3 at 3.14 and 9 at 3.15 Å) and 4 Y (3 at 3.29 and 1 at 3.32 Å)", "Tc1": "6 Tc at 2.72 Å and 6 Y at 3.14 Å [icosahedron]", "Tc2": "6 Tc (2 at 2.61, 2 at 2.72 and 2 at 2.75 Å) and 6 Y at 3.15 Å [icosahedron]"}, "lowest_mixture_of_other_formulas": [{"formula": "YTc12", "space_group": "I4/mmm", "share_of_atoms": 0.619, "formation_energy_eV_per_atom": -0.024, "structure_is_by_analogy": true}, {"formula": "Y3Tc", "space_group": "Pnma", "share_of_atoms": 0.381, "formation_energy_eV_per_atom": -0.057, "structure_is_by_analogy": true}], "energy_above_that_mixture_meV_per_atom": -134}, "measured": ["Measured: volume 18.43 Å³/atom (diffraction)."], "notes_on_the_results": {"notes": ["The relaxed crystal is itself among the listed phases, one from the Materials Project, and the Materials Project or the COD lists a sample in its space group.", "No lower state came from starting with parallel or opposed spins."]}, "run_times": {"relaxation_and_ground_state": ["r²SCAN single point, 13 runs (12 atoms): from 11 s (192 k-points, light settings) to 39 s (196 k-points, spin-polarised, light settings) on 4 vCPUs (AMD EPYC), summing to 5.3 min.", "r²SCAN single point, 4 runs (spin-polarised, light settings): from 26 s (12 atoms, 196 k-points) to 31 s (24 atoms, 96 k-points) on 16 vCPUs (AMD EPYC), summing to 1.9 min.", "r²SCAN relaxation, 2 runs (12 atoms): 7 s (245 k-points, 4 steps) and 13 s (486 k-points, 5 steps) on 16 vCPUs (AMD EPYC).", "r²SCAN single point with band energies (12 atoms, 320 k-points, bands at 95 k-points): 12 s on 16 vCPUs (AMD EPYC).", "Together these used 60 vCPU-minutes."]}}